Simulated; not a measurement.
{"formula": "CdF2", "space_group": "Fm-3m", "property": "relaxed structure and ground state", "method": {"name": "B3LYP", "program": "dft", "in_general": "The crystal is relaxed with density functional theory in a plane-wave PAW code, using B3LYP, a hybrid functional that was fitted to molecules, with a fifth of exact exchange, with spin. DFT starts from a learned potential's guess (PET-MAD or PET-OMat) where that lies near the starting structure, and from the starting structure too where the guess goes far. A few collinear magnetic orders are tried wherever a moment survives, and the relaxation keeps the starting symmetry unless such an order lowers it. All this is at 0 K, for perfectly ordered crystals, without zero-point energy, spin–orbit coupling, a Hubbard U or long-range dispersion forces. Here r²SCAN relaxes each crystal first and searches its magnetic orders. B3LYP then relaxes it again on a coarser k-mesh, and its energy is corrected to the usual mesh by the change that r²SCAN shows between the two. In HSE06, where we tested it, that leaves an error of about 2 meV per atom in an insulator, and up to 20 in a metal. Where both functionals give a crystal no moments and a gap of over 0.15 eV, and r²SCAN shows that the coarser mesh displaces its structure, that is corrected in the same way."}, "values": {"volume_Å3_per_atom": 13.57, "density_g_per_cm3": 6.14, "formation_energy_eV_per_atom": -2.408, "band_gap_eV": 5.24, "least_direct_gap_eV": 5.84, "magnetic_order": "none"}, "structure": {"cell": {"a": 5.46}, "sites": [["Cd", "4a", 0, 0, 0], ["F", "8c", 0.25, 0.25, 0.25]], "relaxed_in": "B3LYP", "starting_structure": "a measured one from the Crystallography Open Database", "before_relaxation": {"space_group": "Fm-3m", "cell": {"a": 5.388}, "sites": [["Cd", "4a", 0, 0, 0], ["F", "8c", 0.25, 0.25, 0.25]]}}, "measured": ["Measured at an unlisted temperature: a = 5.388 Å (Wyckoff, Crystal Structures, volume 1, 1963; COD 9009006). The relaxed volume is 4.1% larger."], "notes_on_the_results": {"notes": ["Relaxed CdF₂: space group Fm-3m, 3 atoms in the primitive cell, 13.57 Å³ per atom, 6.14 g/cm³", "Neighbours: Cd has 8 F at 2.36 Å [CdF₈ cube]. F has 4 Cd at 2.36 Å. The shortest Cd–Cd distance is 3.86 Å.", "Formation energy: −2.408 eV per atom, from hcp Cd (space group P6_3/mmc) and F₂ molecules.", "Magnetism: no moments.", "r²SCAN had relaxed the crystal to 13.04 Å³ per atom.", "Band gap (B3LYP): 5.24 eV, indirect, from W to Γ. The least direct gap is 5.84 eV, at Γ. On this structure r²SCAN's gap is 3.65 eV, and its least direct gap is 4.21 eV."]}, "run_times": {"this_calculation": ["r²SCAN single point, 4 runs (3 atoms): from 1 s to 4 s (both of those: 1,024 k-points) on 4 vCPUs (Intel Xeon), summing to 8 s.", "r²SCAN relaxation (3 atoms, 6×6×6 k-mesh, 3 steps): 2 s on 4 vCPUs (Intel Xeon).", "B3LYP relaxation (3 atoms, 4×4×4 k-mesh, 4 steps): 6 s on 16 vCPUs (Intel Xeon).", "r²SCAN single point with band energies, 2 runs (3 atoms, 6×6×6 k-mesh): 1 s (bands at 68 k-points) and 1 s (bands at 15 k-points) on 4 vCPUs (Intel Xeon).", "B3LYP single point with band energies (3 atoms, 5×5×5 k-mesh, bands at 1 k-point): 9 s on 16 vCPUs (Intel Xeon).", "Together these used 4.8 vCPU-minutes."]}}